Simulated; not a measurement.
{"formula": "CuNiGeS4", "space_group": "Imma", "property": "plasma frequency and Fermi velocity", "method": {"name": "r²SCAN", "program": "The DFT code and BoltzTraP2 26.3.1", "known_error": "In our tests on 28 metals, its plasma frequencies missed the measured ones by 13% in the median and were mostly too high, most of all in the magnets Fe and FeSn, at 1.7 and 2.6 times the measured."}, "notes": ["BoltzTraP2 interpolated the bands from 2744 irreducible k-points. The sums over the Fermi surface are at 300 K, without spin–orbit coupling. The plasma frequency is Drude's, unscreened. All electrons are taken to have one mean free path λ, which isn't calculated. Correlations that make electrons heavier are left out.", "These are the figures of the magnetic order that is given, and can change much with that order.", "The remaining notes are on the crystal's structure and ground state.", "Without a U, r²SCAN can turn an insulating sulfide or selenide with moments into a metal, as r²SCAN did GaV₄S₈ in our tests, though most such metals had no gap in HSE06 either.", "r²SCAN can give a metal moments that are too large, or that the real one lacks, and can choose the wrong order."], "caution": "The crystal's structure or ground state is in some doubt; see the notes after the results.", "values": {"plasma_frequency_eV": 1.79, "rms_fermi_velocity_1e5_m_per_s": 2.73, "resistivity_times_mean_free_path_1e-16_ohm_m2": 45.8, "lowest_plasma_frequency_eV": 1.55, "highest_plasma_frequency_eV": 1.92, "resistivity_times_mean_free_path_along_best_axis_1e-16_ohm_m2": 37.7, "resistivity_times_mean_free_path_along_worst_axis_1e-16_ohm_m2": 62.4, "spin_polarisation_of_current_percent": 100}, "structure": {"cell": {"a": 6.962, "b": 7.014, "c": 9.615}, "sites": [["Cu", "4e", 0, 0.25, 0.6323], ["Ni", "4c", 0.25, 0.25, 0.25], ["Ge", "4a", 0, 0, 0], ["S", "8h", 0, 0.0223, 0.2449], ["S", "8i", 0.2403, 0.25, 0.0106]], "relaxed_in": "r²SCAN", "starting_structure": "a calculated one from the Alexandria database"}, "ground_state": {"method": "r²SCAN", "program": "dft", "energy_above_hull_meV_per_atom": 33, "magnetic_order": "ferromagnetic", "kind_of_order_is_decided_in_this_method": false}, "notes_on_the_results": {"notes": ["The plasma frequency is 1.92 eV along a, 1.88 along b and 1.55 along c, with a root mean square of 1.79.", "The resistivity times λ is 37.7 × 10⁻¹⁶ Ω m² along b, 43.5 along a and 62.4 along c, with a harmonic mean of 45.8.", "The mean plasma frequency is 1.79 eV for the majority spin and 0.00 eV for the minority spin, which add in squares. In these sums the two spins have 0.28 and 0.00 states per eV and atom. With one relaxation time, the current's spin polarisation is 100%, in favour of the majority spin.", "The remaining notes are on the crystal's structure and ground state.", "The magnetic order is undecided, since the lowest states are too close to rank with confidence."]}, "run_times": {"this_property": ["r²SCAN single point with band energies, 14 runs (14 atoms, 8×8×8 k-mesh, spin-polarised): from 34 s (bands at 58 k-points) to 69 s (bands at 320 k-points) on 16 vCPUs (AMD EPYC), summing to 13 min.", "BoltzTraP2, band interpolation and Boltzmann transport, 5 runs (14 atoms, 12 bands): from 4 s (58 irreducible k-points) to 49 s (2,744 irreducible k-points) on 4 vCPUs (AMD EPYC), summing to 69 s.", "Together these used 3.6 vCPU-hours."]}}